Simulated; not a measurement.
{"step": "Ni(PF3)* → Ni* + PF3*", "face": "NiAl(100)", "about": "Part of a network of reactions for the thermal atomic layer deposition of NiAl on itself. The slab was cut from the crystal at rev-vdW-DF2's lattice (a = 2.881 Å), and is 8.6 Å thick, with its lowest 57% of atoms held and Al outermost. In rev-vdW-DF2 its surface energy is 26% above that of the lowest face that was tried, (110), at chemical potentials midway between those of the film's equilibria with its two neighbouring solids. In rev-vdW-DF2's tests of this slab with Cl, CO and an adatom, a finer k-mesh than the energies' moved an energy of adsorption by up to 0.02 eV (1.4%), a wider cell (where the site was the same) by 0.007 eV (0.4%), and more held layers by 0.03 eV (1.9%), where the percentages are of those energies' mean size.", "method": "Plane-wave PAW DFT in our DFT code. rev-vdW-DF2 made the structures and vibrations, from starts that learned potentials proposed, and r²SCAN+rVV10, optB88-vdW and RPBE are single points on those structures. optB88-vdW is close kin to rev-vdW-DF2, so their agreement shows little, and RPBE has no dispersion, so it binds large fragments too weakly. A star marks what is adsorbed. Each fragment is alone in its cell on a clean face, where a film that grows is crowded and rough. Energies are electronic, with no zero-point energy unless they say so. The slab is Al48Ni36, with its lowest 48 atoms held, in a cell of 1.00 nm² by 25 Å, with a dipole correction. Its k-mesh is 2×2 shifted for structures and 3×3 shifted for energies, which are extrapolated from a Gaussian smearing of 0.2 eV. Each energy had a search for lower electronic states. rev-vdW-DF2's also tested for a magnet, and the other methods have spin only where it found one. Wavenumbers are with the slab held still, so by the reduced mass the stretch of a bond to one of its atoms is too low, by up to about half where that atom is much the lighter. Reactants and products are each at their lowest found, and apart, from runs that aren't among those timed here. Atoms count as bonded within 1.22 times the sum of their covalent radii plus 0.1 Å, and hollows of different stacking aren't told apart.", "search": "The learned potential PET-MAD began 18 scans and 40 guesses with the bonds half made, and refined the lowest, which it also tried at 24 other places. Another learned potential climbed from 32 copies of the lowest tops. DFT tried 3 of the lowest paths, and a lower one may exist. Moves between sites and conformers are taken to be faster than the step. One calculator jumped between all these structures, which is the likely cause of any warning on its trajectory's energy.", "known_errors": ["Against 15 barriers of small molecules on Ru, Rh, Ir and NiAl, derived from measurements (three are those of functionals that match molecular beams, one of them RPBE), the mean absolute error was 0.41 eV (46% of the mean size) in rev-vdW-DF2, 0.50 (55%) in r²SCAN+rVV10, 0.35 (39%) in optB88-vdW and 0.16 (18%) in RPBE. On average rev-vdW-DF2 put the 7 from the gas 0.56 eV (77%) too low, the 5 splittings on the surface 0.29 eV (31%) too low and the 3 recombinations 0.28 eV (22%) too high. In rev-vdW-DF2, 29 differences between them of over 0.2 eV (0.87 on average) were 58% off, and 86% had the right sign. So rev-vdW-DF2 missed our pass mark (0.2 eV and 25%, with differences under 50% off and 85% right in sign). RPBE met it. Trends between faces are barely tested. No measured case had a halogen, a precursor or a large ligand, or was on Mo or a silicide.", "In all 26 whole reactions that were checked against tabulated enthalpies (of metal halides, carbonyls and RuO₄), all four methods put the way from the gaseous precursor to the film too far uphill, by a mean 1.6 to 1.9 eV a molecule (47% to 57% of the mean size). Their spread doesn't show this error, and how it's shared among the steps is unknown.", "A random 162 steps were searched again on PET-MAD alone, about three times as hard and from another seed. In rev-vdW-DF2 its top was over 0.1 eV lower (about 14% of a typical barrier) in 24, and that much higher in 11. Only 10 of the lower ones were converged saddles that lead to the products, and those were at most 0.5 eV lower.", "As a test of the program alone, VASP made r²SCAN+rVV10 single points on the same structures for 1099 steps of smaller fragments without spin. Its barriers differed from our DFT code's by a mean 0.004 eV (0.6% of their mean size), and by at most 0.03."], "outcome": "On the lowest proposed path DFT couldn't converge this step's saddle, so the barrier is only an estimate, which may be too high or too low. The top is no stationary point: DFT relaxed it with its reacting coordinates held where PET-MAD's path was highest, and with springs on any other bond within the adsorbate that was about to part. ", "reaction_energy_eV": {"rev-vdW-DF2": -0.52, "r²SCAN+rVV10": -0.32, "optB88-vdW": -0.62, "RPBE": -0.29, "range": "0.33 eV, 75% of their mean size (0.30 eV without RPBE)", "signs": "agree"}, "in_rev-vdW-DF2": {"apart": {"Ni(PF3)*": "Ni to 4 Al and 1 Ni", "Ni*": "Ni to 4 Al", "PF3*": "P to 4 Al; F to 1 Al (×2)"}, "at_the_top": {"bonds_to_the_slab_Å": {"Ni1–Al(s)": [2.34, 2.36, 2.37, 2.39], "Ni1–Ni(s)": [2.78], "P3–Al(s)": [2.61, 2.63]}, "own_bonds_Å": {"F2–P3": 1.62, "P3–F4": 1.6, "P3–F5": 1.65}, "bader_charge_e": -2.29, "bader_charges_e": {"Ni1": -1.52, "F2": -0.8, "P3": 1.65, "F4": -0.81, "F5": -0.8}, "work_function_eV": {"clean": 4.22, "with_it": 4.89}, "d_band_centre_of_the_bonded_atoms_when_clean_eV": -1.98, "largest_move_of_a_slab_atom_Å": 0.14, "wavenumbers_cm-1": "33i 38 53 109 130 144 162 167 171 298 341 457 614 708 764", "structure_Å": "Ni1 0.00 0.00 1.29; F2 -2.60 -2.98 3.12; P3 -2.50 -1.65 2.21; F4 -3.65 -0.82 2.95; F5 -1.26 -1.10 3.15; Ni(s) 0.06 0.05 -1.49; Al(s) -0.32 2.03 0.08; Al(s) 2.00 0.45 0.11; Al(s) -1.94 -0.31 0.01; Al(s) 0.43 -1.96 0.04; Al(s) -3.49 -2.74 0.06"}}, "run_times": ["a search for a fragment's poses with the learned potential PET-MAD (89 atoms): 824 s on 16 vCPUs (AMD EPYC).", "a search for a step's saddles with the learned potential PET-MAD (89 atoms): 1,868 s on 16 vCPUs (AMD EPYC).", "rev-vdW-DF2 search for a saddle and its ends in our DFT code, with the learned potential PET-MAD choosing the steps, 2 runs (89 atoms): 465 to 3,138 s each on 16 vCPUs (AMD EPYC, Intel Xeon).", "rev-vdW-DF2 relaxation of a slab in our DFT code (84 atoms): 53 s on 16 vCPUs (Intel Xeon).", "rev-vdW-DF2 single point on a slab in our DFT code, with a search for lower electronic states, 3 runs (84 to 89 atoms): 25 to 516 s each on 16 vCPUs (AMD EPYC, Intel Xeon).", "r²SCAN+rVV10 single point on a slab in our DFT code, with a search for lower electronic states, 2 runs (84 to 89 atoms): 108 to 214 s each on 16 vCPUs (AMD EPYC, Intel Xeon).", "optB88-vdW single point on a slab in our DFT code, with a search for lower electronic states, 2 runs (84 to 89 atoms): 37 s each on 16 vCPUs (AMD EPYC).", "RPBE single point on a slab in our DFT code, with a search for lower electronic states, 2 runs (84 to 89 atoms): 46 to 58 s each on 16 vCPUs (AMD EPYC, Intel Xeon).", "searches for saddles and their ends with a learned potential, and not DFT (89 atoms): 11 s on one shared H100.", "rev-vdW-DF2 force constants of an adsorbate by finite differences in our DFT code (89 atoms): 468 s on 16 vCPUs (AMD EPYC)."]}